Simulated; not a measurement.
{"formula": "SrCaP2", "space_group": "P-62m", "property": "point defect", "of": {"defect": "interstitial H"}, "method": {"name": "DD-RSH-CAM supercell at one k-point, with the atoms held where r²SCAN+rVV10 left them after a search in PBEsol, and corrected for its size", "program": "VASP 6.6.1, with our DFT code for the band gap and the permittivities, and pydefect 0.10.1 for the correction", "known_error": "Hydrogen's levels were 0.13 eV from measured ones on average in eight semiconductors."}, "notes": ["Charges from +1 to −1 were calculated, in a supercell of 48 atoms whose images lie 9.8 Å apart. There, at one mean-value k-point, away from Γ, VASP relaxed twelve defect structures with PBEsol, and then, with r²SCAN+rVV10, the best at each charge that the defect held. A relaxation stops, often at its first step in the second functional, once it is predicted to gain under 4 meV more in the first or 8 meV in the second, and that gain is counted. One that runs out of steps may have up to 50 meV left. The size correction (after Kumagai and Oba) uses a static permittivity of 9.7 to 14.4 by axis.", "Only its likeliest places were calculated, so a lower one may have been missed. Only the nearest neighbours are listed, so longer bonds may be left out."], "caution": "The crystal's structure or ground state is in some doubt; see the notes after the results.", "values": {"host_band_gap_eV": 1.35, "stable_charges": [1, -1], "transition_levels": [{"charges": "+1/-1", "above_valence_band_eV": 0.41, "below_conduction_band_eV": 0.94}]}, "structure": {"cell": {"a": 7.794, "c": 5.924}, "sites": [["Sr", "3f", 0.3618, 0, 0], ["Ca", "3g", 0.6927, 0, 0.5], ["P", "2e", 0, 0, 0.194], ["P", "4h", "1/3", "2/3", 0.3093]], "relaxed_in": "r²SCAN+rVV10", "starting_structure": "a calculated one, made by putting other elements into a structure from the Materials Project or the Crystallography Open Database and relaxing it with the learned potential PET-OMat"}, "ground_state": {"method": "r²SCAN+rVV10", "program": "our DFT code", "energy_above_hull_meV_per_atom": 0, "magnetic_order": "none"}, "notes_on_the_results": {"notes": ["VASP then ran DD-RSH-CAM on three of the defect's structures and on the perfect cell, with the atoms held. Those are the states that were stable in r²SCAN or might become so, and the hybrid hasn't tested any other charge. The valence-band top is the perfect cell's highest level, moved by r²SCAN's step from its k-point to the true top, and the gap of 1.3 eV is DD-RSH-CAM's by our DFT code. DD-RSH-CAM's share of exact exchange falls from 100% at short range to 14% at long range, which is the inverse of the crystal's electronic permittivity, and is half way between at 0.4 Å.", "As the Fermi level rises through the gap, the defect's charge goes from +1 to −1. (+1/−1) lies 0.41 eV above the valence-band top and 0.94 eV below the conduction-band bottom. It takes more than one electron at once (negative U), and there the charge 0 lies 0.34 eV higher by a hydrogen-like estimate.", "Counting from the valence-band top, the study from r²SCAN+rVV10's energies, in HSE06's gap of 1.1 eV, has (+1/−1) at 0.18 eV. That puts (+1/−1) 0.95 eV below HSE06's conduction-band bottom.", "At a charge of +1, it has 1 P at 1.46 Å. At a charge of −1, it has 2 P at 1.71 to 1.73 Å.", "The remaining notes are on the crystal's structure and ground state.", "At its size, the gap in r²SCAN+rVV10 is typically 20 to 40% too narrow, by our tests, and can be under half the real one."]}, "run_times": {"this_property": ["Our DFT code, r²SCAN DFPT permittivity and Born charges with their ground state (12 atoms, 96 k-points, further k-points of its own for the field's response): 45 s on 16 vCPUs (AMD EPYC).", "Our DFT code, RPA@r²SCAN dielectric matrix at one q-point with its ground state (12 atoms, 2 k-points, 1,300 empty bands, 150 eV screening cutoff): 28 s on 16 vCPUs (Intel Xeon).", "Our DFT code, DD-RSH-CAM single point (12 atoms, 80 k-points): 60 s on 16 vCPUs (Intel Xeon).", "Our DFT code, DD-RSH-CAM's screened stand-in single point with band energies (12 atoms, 80 k-points, bands at 6 k-points): 2.1 min on 16 vCPUs (Intel Xeon).", "Our DFT code, r²SCAN single point, 2 runs (12 atoms): 8 s (36 k-points) and 18 s (175 k-points) on 4 vCPUs (AMD EPYC).", "Our DFT code, r²SCAN single point with band energies (12 atoms, 96 k-points, bands at 65 k-points): 12 s on 16 vCPUs (AMD EPYC).", "Our DFT code, r²SCAN single point with band energies, 2 runs (12 atoms, 96 k-points): 12 s (bands at 6 k-points) and 19 s (bands at 22 k-points) on 4 vCPUs (AMD EPYC).", "Our DFT code, HSE06 single point with band energies (12 atoms, 80 k-points, bands at 6 k-points): 1.9 min on 16 vCPUs (Intel Xeon).", "Our DFT code, r²SCAN single point with band energies (12 atoms, 80 k-points, bands at 4 k-points): 12 s on 4 vCPUs (Intel Xeon).", "Our DFT code, r²SCAN DFPT Γ-point phonons, permittivity and Born charges with their ground state (12 atoms, 96 k-points, further k-points of its own for the field's response): 1.7 min on 16 vCPUs (Intel Xeon).", "pydefect, finite-size charge corrections, 18 runs: 1 to 3 s each on 4 vCPUs, summing to 39 s.", "Its runs, timed or not, include those on the perfect crystal, and the semilocal search for the defect's structures."]}}